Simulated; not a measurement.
{"formula": "Ca3Al2Si3O12", "space_group": "Ia-3d", "property": "point defect", "of": {"defect": "N on O's site"}, "method": {"name": "HSE06 supercell at one k-point, with the atoms held where r²SCAN left them after a search in PBEsol, and corrected for its size", "program": "VASP 6.6.1, with our DFT code for the band gap and the permittivities, and pydefect 0.10.1 for the correction"}, "notes": ["Each charge's spin was chosen at a k-point that splits degenerate levels, and in PBEsol unless another came close there, so a higher one may be the true one. Only the nearest neighbours are listed, so longer bonds may be left out.", "The remaining notes are on the crystal's structure and ground state.", "The gap in r²SCAN is typically 20 to 30% too narrow, by our tests."], "caution": "Some of these results are doubtful; see the notes after them.", "structure": {"cell": {"a": 11.846}, "sites": [["Ca", "24c", 0.125, 0, 0.25], ["Al", "16a", 0, 0, 0], ["Si", "24d", 0.375, 0, 0.25], ["O", "96h", 0.0383, 0.0451, 0.6512]], "relaxed_in": "r²SCAN", "starting_structure": "a measured one from the Crystallography Open Database"}, "values": {"host_band_gap_eV": 7.07, "stable_charges": [2, 1, 0, -1], "transition_levels": [{"charges": "+2/+1", "above_valence_band_eV": 1.34, "below_conduction_band_eV": 5.72}, {"charges": "+1/0", "above_valence_band_eV": 1.58, "below_conduction_band_eV": 5.49}, {"charges": "0/-1", "above_valence_band_eV": 3.16, "below_conduction_band_eV": 3.91}]}, "ground_state": {"method": "r²SCAN", "program": "our DFT code", "energy_above_hull_meV_per_atom": 0, "magnetic_order": "none"}, "notes_on_the_results": {"notes": ["Charges from +3 to −1 were calculated, in a supercell of 80 atoms whose images lie 10.3 Å apart. There, at one mean-value k-point, away from Γ, VASP relaxed 17 defect structures with PBEsol, and then, with r²SCAN, the best at each charge that the defect held. A relaxation stops, often at its first step in the second functional, once it is predicted to gain under 4 meV more in the first or 8 meV in the second, and that gain is counted. One that runs out of steps may have up to 50 meV left. The size correction (after Kumagai and Oba) uses a static permittivity of 8.6.", "VASP then ran HSE06 on five of the defect's structures and on the perfect cell, with the atoms held. Those are the states that were stable in r²SCAN or might become so, and the hybrid hasn't tested any other charge. The valence-band top is the perfect cell's highest level, moved by r²SCAN's step from its k-point to the true top, and the gap of 7.1 eV is HSE06's by our DFT code.", "As the Fermi level rises through the gap, the defect's charge goes from +2 to +1, then 0, then −1. (+2/+1) lies 1.34 eV above the valence-band top and 5.72 eV below the conduction-band bottom. (+1/0) lies 1.58 eV above the valence-band top and 5.49 eV below the conduction-band bottom. (0/−1) lies 3.16 eV above the valence-band top and 3.91 eV below the conduction-band bottom.", "Counting from the valence-band top, the study from r²SCAN's energies, in the same gap, has (+2/+1) at 1.05 eV; (+1/0) at 1.69 eV; (0/−1) at 3.24 eV.", "At a charge of −1, it has 1 Si at 1.65 Å, 1 Al at 1.86 Å and 2 Ca at 2.28 to 2.34 Å, where O had 1 Si at 1.65 Å, 1 Al at 1.92 Å and 2 Ca at 2.32 to 2.49 Å. At a charge of 0, with one unpaired electron and 78% of the atoms' spin on one N, it has 1 Si at 1.72 Å, 1 Al at 1.96 Å and 2 Ca at 2.38 to 2.47 Å, where O had 1 Si at 1.65 Å, 1 Al at 1.92 Å and 2 Ca at 2.32 to 2.49 Å. At a charge of +1, with two unpaired electrons and 74% of the atoms' spin on one N, it has 1 Si at 1.78 Å, 1 Al at 2.03 Å and 1 Ca at 2.53 Å, where O had 1 Si at 1.65 Å, 1 Al at 1.92 Å and 2 Ca at 2.32 to 2.49 Å (of which 1 Ca is now 2.71 Å away). At a charge of +2, with one unpaired electron and 73% of the atoms' spin on one N, it has 1 O at 1.41 Å, 1 Si at 1.83 Å and 1 Ca at 2.65 Å, where O had 1 Si at 1.65 Å, 1 Al at 1.92 Å and 2 Ca at 2.32 to 2.49 Å (of which 1 Ca is now 2.99 Å away and 1 Al is now 2.22 Å away), and lies 0.7 Å off the site, and one O atom has moved 0.8 Å towards the defect's site.", "HSE06 often makes so wide a gap too narrow, by a few tenths of an eV or, in the widest, by over 2 eV, so levels may lie further from one edge or both than is given, and one just inside the true gap may be missed."], "on_the_method": {"known_error": "Only two deep acceptors' levels were checked, which were 0.06 and 0.13 eV deeper than measured."}}, "run_times": {"this_property": ["Our DFT code, r²SCAN single point (80 atoms, 3×3×3 k-mesh): 8 s on 16 vCPUs (AMD EPYC).", "Our DFT code, HSE06 single point (80 atoms, 2×2×2 k-mesh): 2.9 min on 16 vCPUs (AMD EPYC).", "Our DFT code, r²SCAN single point with band energies (80 atoms, 3×3×3 k-mesh, bands at 4 k-points): 12 s on 16 vCPUs (AMD EPYC).", "Our DFT code, r²SCAN DFPT Γ-point phonons, permittivity and Born charges with their ground state (80 atoms, 3×3×3 k-mesh, further k-points of its own for the field's response): 9.0 min on 16 vCPUs (Intel Xeon).", "pydefect, finite-size charge corrections, 23 runs: 2 to 3 s each on 4 vCPUs, summing to 52 s.", "Its runs, timed or not, include those on the perfect crystal, and the semilocal search for the defect's structures."]}}